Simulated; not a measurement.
{"reaction": "GaCl(NMe2)2 → Ga(NMe2)2 + Cl", "what": "Loss of Cl from chlorobis(dimethylamido)gallium as a radical, in the gas", "ligands": {"NMe2": "dimethylamido"}, "about": "Each species is calculated as one uncharged molecule in vacuum, in its lowest form found, whatever its form in a real solid, liquid or vapour. Molecules are chosen to fill series, and some have never been made.", "series": ["Loss of Cl from MCl(NMe2)2 as a radical, in the gas", "Loss of X from Ga(NMe2)2X as a radical, in the gas", "Loss of Cl from GaClZ2 as a radical, in the gas", "Loss of Cl from GaClₙ(NMe2)₃₋ₙ as a radical, in the gas"], "method": {"program": "The DFT code, in Gaussian basis sets, with all electrons and scalar relativity (X2C).", "structures": "Shapes, conformers and spins were searched with the learned potential OrbMol-v2. The lowest few of each spin were then relaxed in PBE0-D3(BJ), which also gave the harmonic vibrations. That used x2c-TZVPPall on C and H, and the energies' basis on other atoms.", "energies": "Single points on those structures, each with a search for lower electronic states, in x2c-TZVPPall (quadruple zeta from K on) with added diffuse functions, and with no counterpoise correction. Open shells are unrestricted, and so is a singlet where that lowers it. Each species has the spin that is lowest in ωB97M-V, which is the main method. ωB97M(2) is a double hybrid.", "CCSD(T)": "On restricted Hartree–Fock orbitals, in x2c-TZVPPall, plus MP2's change on going to x2c-QZVPPall with added diffuse functions. Hf to Hg instead have cc-pwCVTZ-PP and cc-pwCVQZ-PP, with core potentials. The valence is correlated, with any shells just under it, and the rest is frozen. It isn't extrapolated to a complete basis.", "thermal_terms": "An ideal gas at 1 bar, of rigid rotors with PBE0-D3(BJ)'s unscaled harmonic vibrations. The entropy of modes under about 100 cm⁻¹ is damped by Grimme's formula. Only one conformer counts, so entropies and free energies of floppy molecules are rough. All the methods share these terms, and the spin–orbit shift.", "charges_and_bond_orders": "Intrinsic charges and spin populations come from the DFT code's own form of intrinsic atomic orbitals, and bond orders are Wiberg–Mayer indices in similar orbitals.", "spin_orbit_coupling": "Only degenerate radicals' first-order lowering is counted, from their PBE0 orbitals, or for a free atom from the DFT code's built-in PBE atom."}, "check_against_measurements": "This reaction counts as unchecked, as the check had too few cases like it. On 36 measured main-group bond enthalpies (nearly all to H, halogens or alkyls, and none of them to Ga or In), ωB97M-V is off by a mean of 10 kJ/mol (3.1%), and passes the marks that were set beforehand.", "check_of_the_search": "Of 139 random reactions that were searched again, with 2.5 times the effort and other random starts, 0 of 263 species and 2 of 32 saddles came out over 4 kJ/mol lower. The largest fall in a barrier was 41 kJ/mol (13%). The reaction enthalpies moved by a mean of 0.1 kJ/mol (0.04%). That leaves out 1 whose repeat hadn't ended.", "products_less_reactants": {"enthalpy_at_298_K_kJ_per_mol": {"ωB97M-V": 443.8, "PBE0-D3(BJ)": 436.2, "r²SCAN-D4": 430.6, "ωB97M(2)": 444.1, "CCSD(T)": 442.1}, "agreement": "The 5 values agree on its sign. They span 14 kJ/mol, or 3% of ωB97M-V's.", "its_parts_kJ_per_mol": {"ωB97M-V electronic energy": 452.7, "spin–orbit shift": -3.7, "PBE0-D3(BJ) zero-point energy": -7.3, "heating to 298 K": 2.1}, "PBE0-D3(BJ)_entropy_at_298_K_J_per_mol_K": 136, "ωB97M-V_Gibbs_energy_at_1_bar_kJ_per_mol": {"298 K": 403, "500 K": 375, "700 K": 347}, "D3(BJ)_dispersion's_part_of_PBE0's_value_kJ_per_mol": 6.3}, "the_broken_bond_in_PBE0-D3(BJ)": {"ligand": "Cl", "distances_Å": {"Ga–Cl": 2.145}, "bond_order": 0.93, "relaxed_force_constant_N_per_m": 225, "ligand's_intrinsic_charge_e": -0.35, "ligand's_Bader_charge_e": -0.62, "electronic_energy_to_part_the_unrelaxed_fragments_kJ_per_mol": 455, "their_relaxation_afterwards_kJ_per_mol": {"the rest": -11, "the ligand": 0}}, "ceilings_on_the_rate": {"method": "A rough ceiling, as no path was searched: the equilibrium constant, times the rate at which the two products would rejoin if every collision of hard spheres 5 Å across did so, and at most kT/h. A barrier to rejoining, a change of spin or the need to line up makes the real rate lower, perhaps by powers of ten. It's the forward rate alone, in the high-pressure limit, so a small molecule at a reactor's pressure can be far slower, and a surface far faster. The rates aren't checked against measurements, and an error of 10 kJ/mol changes one 8-fold at 300 °C. The methods share their entropies, whose error can be tenfold too, and isn't in the spread.", "200 °C": {"log10_of_the_rate_per_s": {"ωB97M-V": -32.0, "PBE0-D3(BJ)": -31.1, "r²SCAN-D4": -30.5, "ωB97M(2)": -32.0, "CCSD(T)": -31.8}, "spread_across_methods_in_powers_of_ten": 1.5, "in_ωB97M-V": {"set_by": "the products' parting", "ΔH_kJ_per_mol": 444, "log10_of_the_prefactor_of_exp(−ΔH/RT)_per_s": 17.1}}, "300 °C": {"log10_of_the_rate_per_s": {"ωB97M-V": -23.4, "PBE0-D3(BJ)": -22.7, "r²SCAN-D4": -22.2, "ωB97M(2)": -23.5, "CCSD(T)": -23.3}, "spread_across_methods_in_powers_of_ten": 1.2, "in_ωB97M-V": {"set_by": "the products' parting", "ΔH_kJ_per_mol": 444, "log10_of_the_prefactor_of_exp(−ΔH/RT)_per_s": 17.0}}, "400 °C": {"log10_of_the_rate_per_s": {"ωB97M-V": -17.4, "PBE0-D3(BJ)": -16.8, "r²SCAN-D4": -16.4, "ωB97M(2)": -17.4, "CCSD(T)": -17.3}, "spread_across_methods_in_powers_of_ten": 1.1, "in_ωB97M-V": {"set_by": "the products' parting", "ΔH_kJ_per_mol": 444, "log10_of_the_prefactor_of_exp(−ΔH/RT)_per_s": 17.0}}}, "species": [{"species": "GaCl(NMe2)2", "name": "chlorobis(dimethylamido)gallium", "formula": "C4H12ClGaN2", "spin": "singlet", "starts_relaxed": {"by the learned potential": 32, "by DFT, until clearly higher": 1}, "in_PBE0-D3(BJ)": {"bonds_to_the_centre": [{"ligand": "Cl", "count": 1, "distances_Å": {"Ga–Cl": 2.145}, "bond_order": 0.93, "relaxed_force_constant_N_per_m": 225, "ligand's_intrinsic_charge_e": -0.35}, {"ligand": "NMe2", "count": 2, "distances_Å": {"Ga–N": 1.799}, "bond_order": 0.96, "relaxed_force_constant_N_per_m": 389, "ligand's_intrinsic_charge_e": -0.28}], "angles_degrees": {"Cl–Ga–N": [116], "N–Ga–N": [128]}, "centre's_charge_e": {"intrinsic": 0.9, "Bader": 1.64}, "dipole_moment_D": 2.58, "highest_filled_level_eV": -6.14, "orbital_gap_eV": 5.68, "zero_point_energy_kJ_per_mol": 434.5, "entropy_at_298_K_J_per_mol_K": 458, "strongest_harmonic_infrared_bands_[cm⁻¹,km/mol]": [[1017, 208], [1247, 113], [1315, 70], [2981, 438], [3014, 179]], "atoms_Å": "Ga 0.000 0.000 0.000; Cl -1.924 0.925 0.209; C -0.362 -1.426 2.434; N 0.409 -1.248 1.230; C 1.512 -2.166 1.120; H 0.247 -1.250 3.331; H -1.207 -0.738 2.460; H -0.758 -2.449 2.502; H 2.010 -2.077 0.154; H 1.166 -3.205 1.211; H 2.264 -2.003 1.905; C 2.402 0.278 -1.550; N 1.001 0.566 -1.384; C 0.458 1.376 -2.445; H 2.807 -0.246 -0.683; H 2.980 1.205 -1.668; H 2.594 -0.339 -2.439; H -0.593 1.601 -2.262; H 0.996 2.330 -2.530; H 0.533 0.869 -3.417"}}, {"species": "Ga(NMe2)2", "name": "bis(dimethylamido)gallium", "formula": "C4H12GaN2", "spin": "doublet", "⟨S²⟩_in_ωB97M-V": 0.754, "starts_relaxed": {"by the learned potential": 32, "by DFT, until clearly higher": 1}, "in_PBE0-D3(BJ)": {"bonds_to_the_centre": [{"ligand": "NMe2", "count": 2, "distances_Å": {"Ga–N": 1.851}, "bond_order": 1.0, "relaxed_force_constant_N_per_m": 199, "ligand's_intrinsic_charge_e": -0.28}], "angles_degrees": {"N–Ga–N": [114]}, "centre's_charge_e": {"intrinsic": 0.55, "Bader": 1.01}, "centre's_intrinsic_spin_population": 0.69, "dipole_moment_D": 0.38, "highest_filled_level_eV": -5.34, "orbital_gap_eV": 2.82, "zero_point_energy_kJ_per_mol": 427.2, "entropy_at_298_K_J_per_mol_K": 428, "strongest_harmonic_infrared_bands_[cm⁻¹,km/mol]": [[991, 196], [1232, 86], [2969, 517], [3003, 172], [3102, 38]], "atoms_Å": "Ga 0.000 0.000 0.000; C 0.332 0.447 -2.834; N 0.897 0.568 -1.516; C 2.331 0.711 -1.534; H -0.748 0.298 -2.781; H 0.761 -0.392 -3.402; H 0.514 1.359 -3.420; H 2.622 1.650 -2.027; H 2.826 -0.107 -2.078; H 2.733 0.729 -0.520; C 1.252 1.977 1.678; N 0.726 0.638 1.579; C 0.385 0.077 2.859; H 0.572 2.654 2.215; H 1.431 2.398 0.688; H 2.207 1.980 2.223; H 1.279 -0.022 3.491; H -0.335 0.697 3.414; H -0.049 -0.918 2.743"}}, {"species": "Cl", "name": "chlorine atom", "formula": "Cl", "smiles": "[Cl]", "spin": "doublet", "⟨S²⟩_in_ωB97M-V": 0.752}], "run_times": ["search over shapes, conformers and spins, with the learned potential OrbMol-v2, 2 runs (19 to 20 atoms): 95 to 135 s each on 4 vCPUs (AMD EPYC).", "PBE0-D3(BJ) relaxations and vibrations, in the DFT code, 2 runs (19 to 20 atoms): 185 to 188 s each on 8 vCPUs (AMD EPYC).", "single points in four functionals, with PBE0's charges and bond orders, in the DFT code, 2 runs (19 to 20 atoms): 81 to 121 s each on 8 vCPUs (AMD EPYC).", "PBE0-D3(BJ) relaxations and vibrations, in the DFT code (1 atoms): 5 s on 4 vCPUs (Intel Xeon).", "single points in four functionals, with PBE0's charges and bond orders, in the DFT code (1 atoms): 7 s on 4 vCPUs (Intel Xeon).", "CCSD(T) in a triple-zeta basis, and MP2 in a quadruple-zeta one, in the DFT code, 2 runs (19 to 20 atoms): 285 to 1,063 s each on 32 vCPUs (AMD EPYC).", "CCSD(T) in a triple-zeta basis, and MP2 in a quadruple-zeta one, in the DFT code, in which at least one calculation stopped for want of memory (19 atoms): 67 s on 16 vCPUs (AMD EPYC).", "CCSD(T) in a triple-zeta basis, and MP2 in a quadruple-zeta one, in the DFT code (1 atoms): 4 s on 4 vCPUs (AMD EPYC).", "PBE0-D3(BJ) single points of the two unrelaxed fragments, in the DFT code (19 atoms): 11 s on 4 vCPUs (AMD EPYC)."]}